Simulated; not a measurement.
{"series": "HfO2 with n Mg on cation sites and 2n Nb on cation sites, in a cell of 32 formula units, stress-free", "what_changes": "the number n", "about": "These values are gathered from the members' own records, and the series may have further members that aren't given here. A pair of members is compared in the methods that have both. The methods disagree on it if two put it in opposite orders, each by more than any stated margin, and it's otherwise too close to tell if one is within that margin. Signs are counted likewise. A percentage is null where the mean size is within the margin. Agreement between methods doesn't show that they're right.", "quantities": [{"quantity": "the monoclinic (P2₁/c) phase's energy over the polar phase's, in meV per formula unit", "methods_and_checks": ["DFT, from structures that the learned potential PET-MAD proposed. Each semilocal functional has its own relaxations, and any other method is a single point on those of r²SCAN+rVV10. The nearest checks against measurements follow, for r²SCAN+rVV10. The tetragonal phase's energy over the monoclinic's at 0 K, against the heats of that change in hot HfO2 and ZrO2: 28% too high on 2 values (mark 30%); the change is 98% off. This missed our marks. Whether the dopants with which one lab found a high remanent polarisation (Y, La, Sr, Ba, Nd, Sm and Er) favour polar over monoclinic HfO2, at 6.25%, more than those with a low one (Al, Ga, In, Mg, Co and Ni): 42 of 42 pairs go the right way. This met our marks. The order within either group wasn't tested. Which way HfO2's phases move with more Y, Sr, Ba, Mg or Ce, against experiment: 5 of 6 go the right way. This met our marks. The wrong one is Mg's."], "members": [{"member": "n = 0 (Hf32O64)", "r²SCAN+rVV10": -44.2, "r²SCAN": -61.7, "PBEsol": -60.8, "LDA": -49.6, "HSE06": -69.3, "RPA@r²SCAN": -45.1}, {"member": "n = 1 (Hf29Nb2MgO64)", "r²SCAN+rVV10": -42.6, "r²SCAN": -59.4, "PBEsol": -58.7, "LDA": -47.8, "HSE06": -67.3}, {"member": "n = 2 (Hf26Nb4Mg2O64)", "r²SCAN+rVV10": -57.7, "r²SCAN": -73.2, "PBEsol": -72.5, "LDA": -62.2, "HSE06": -81.8}], "agreement": {"margin": 2.0, "all methods": {"on_each_member's_sign": {"agree": 3, "disagree": 0}, "on_each_pair's_order": {"agree": 2, "disagree": 0, "too_close_to_tell": 1}}, "r²SCAN against r²SCAN+rVV10": {"on_each_member's_sign": {"agree": 3, "disagree": 0}, "on_each_pair's_order": {"agree": 2, "disagree": 0, "too_close_to_tell": 1}, "mean_difference": -16.6, "mean_absolute_difference_as_percent_of_the_mean_size": 34.5, "mean_absolute_difference_in_changes_between_members_as_percent_of_their_mean_size": 13.2}, "PBEsol against r²SCAN+rVV10": {"on_each_member's_sign": {"agree": 3, "disagree": 0}, "on_each_pair's_order": {"agree": 2, "disagree": 0, "too_close_to_tell": 1}, "mean_difference": -15.8, "mean_absolute_difference_as_percent_of_the_mean_size": 32.9, "mean_absolute_difference_in_changes_between_members_as_percent_of_their_mean_size": 11.9}, "LDA against r²SCAN+rVV10": {"on_each_member's_sign": {"agree": 3, "disagree": 0}, "on_each_pair's_order": {"agree": 2, "disagree": 0, "too_close_to_tell": 1}, "mean_difference": -5.03, "mean_absolute_difference_as_percent_of_the_mean_size": 10.4, "mean_absolute_difference_in_changes_between_members_as_percent_of_their_mean_size": 6.0}, "HSE06 against r²SCAN+rVV10": {"on_each_member's_sign": {"agree": 3, "disagree": 0}, "on_each_pair's_order": {"agree": 2, "disagree": 0, "too_close_to_tell": 1}, "mean_difference": -24.6, "mean_absolute_difference_as_percent_of_the_mean_size": 51.1, "mean_absolute_difference_in_changes_between_members_as_percent_of_their_mean_size": 6.6}}}, {"quantity": "the tetragonal (P4₂/nmc) phase's energy over the polar phase's, in meV per formula unit", "methods_and_checks": ["DFT, from structures that the learned potential PET-MAD proposed. Each semilocal functional has its own relaxations, and any other method is a single point on those of r²SCAN+rVV10. The nearest checks against measurements follow, for r²SCAN+rVV10. The tetragonal phase's energy over the monoclinic's at 0 K, against the heats of that change in hot HfO2 and ZrO2: 28% too high on 2 values (mark 30%); the change is 98% off. This missed our marks. Whether the dopants with which one lab found a high remanent polarisation (Y, La, Sr, Ba, Nd, Sm and Er) favour polar over monoclinic HfO2, at 6.25%, more than those with a low one (Al, Ga, In, Mg, Co and Ni): 42 of 42 pairs go the right way. This met our marks. The order within either group wasn't tested. Which way HfO2's phases move with more Y, Sr, Ba, Mg or Ce, against experiment: 5 of 6 go the right way. This met our marks. The wrong one is Mg's."], "members": [{"member": "n = 0 (Hf32O64)", "r²SCAN+rVV10": 81.3, "r²SCAN": 82.7, "PBEsol": 75.3, "LDA": 68.3, "HSE06": 77.2, "RPA@r²SCAN": 74.4}, {"member": "n = 1 (Hf29Nb2MgO64)", "note": "Its own record lists a doubt. Of the Hf and Zr that could have eight bonds in the tetragonal cell, fewer keep them in r²SCAN (38%) than in r²SCAN+rVV10 (93%). So that cell has distorted there, and part of the difference between the functionals is one of structure.", "r²SCAN+rVV10": 63.7, "PBEsol": 59.9, "LDA": 56.3, "HSE06": 56.0}, {"member": "n = 2 (Hf26Nb4Mg2O64)", "note": "Its own record lists a doubt. The cell that is listed as tetragonal is so only on average. It has distorted with the cell's own period, and only 65% of the Hf and Zr that could have eight bonds keep them. An undistorted tetragonal phase would lie higher.", "r²SCAN+rVV10": 53.5, "r²SCAN": 51.6, "PBEsol": 49.4, "LDA": 46.9, "HSE06": 46.2}]}, {"quantity": "the polar phase's gap, in eV", "methods_and_checks": ["DFT, from structures that the learned potential PET-MAD proposed. Each semilocal functional has its own relaxations, and any other method is a single point on those of r²SCAN+rVV10. The gap counts a defect's level. The nearest checks against measurements follow. The HSE06 gap, against a film of Hf0.5Zr0.5O2: 6% too high on 1 value (mark 10%). This met our marks."], "members": [{"member": "n = 0 (Hf32O64)", "r²SCAN+rVV10": 4.98, "r²SCAN": 4.98, "PBEsol": 4.38, "LDA": 4.37, "HSE06": 6.14, "G₀W₀@r²SCAN": 6.47}, {"member": "n = 1 (Hf29Nb2MgO64)", "r²SCAN+rVV10": 3.49, "r²SCAN": 3.51, "PBEsol": 3.09, "LDA": 3.1, "HSE06": 4.6}, {"member": "n = 2 (Hf26Nb4Mg2O64)", "r²SCAN+rVV10": 3.23, "r²SCAN": 3.27, "PBEsol": 2.87, "LDA": 2.85, "HSE06": 4.3}], "agreement": {"margin": 0.03, "all methods": {"on_each_member's_sign": {"agree": 3, "disagree": 0}, "on_each_pair's_order": {"agree": 3, "disagree": 0}}, "r²SCAN against r²SCAN+rVV10": {"on_each_member's_sign": {"agree": 3, "disagree": 0}, "on_each_pair's_order": {"agree": 3, "disagree": 0}, "mean_difference": 0.02, "mean_absolute_difference_as_percent_of_the_mean_size": 0.5, "mean_absolute_difference_in_changes_between_members_as_percent_of_their_mean_size": 2.3}, "PBEsol against r²SCAN+rVV10": {"on_each_member's_sign": {"agree": 3, "disagree": 0}, "on_each_pair's_order": {"agree": 3, "disagree": 0}, "mean_difference": -0.453, "mean_absolute_difference_as_percent_of_the_mean_size": 11.6, "mean_absolute_difference_in_changes_between_members_as_percent_of_their_mean_size": 13.7}, "LDA against r²SCAN+rVV10": {"on_each_member's_sign": {"agree": 3, "disagree": 0}, "on_each_pair's_order": {"agree": 3, "disagree": 0}, "mean_difference": -0.46, "mean_absolute_difference_as_percent_of_the_mean_size": 11.8, "mean_absolute_difference_in_changes_between_members_as_percent_of_their_mean_size": 13.1}, "HSE06 against r²SCAN+rVV10": {"on_each_member's_sign": {"agree": 3, "disagree": 0}, "on_each_pair's_order": {"agree": 3, "disagree": 0}, "mean_difference": 1.11, "mean_absolute_difference_as_percent_of_the_mean_size": 28.5, "mean_absolute_difference_in_changes_between_members_as_percent_of_their_mean_size": 5.1}}}, {"quantity": "the barrier to uniform reversal by the tetragonal structure, in meV per formula unit", "methods_and_checks": ["DFT, from structures that the learned potential PET-MAD proposed. Each semilocal functional has its own relaxations, and any other method is a single point on those of r²SCAN+rVV10. A barrier is its top over the starting state, so it leaves out the larger climb from any lower structure on the way. Barriers have no measured values. The nearest checks against measurements follow, for r²SCAN+rVV10. The steepest slope of a uniform reversal's energy against its polarisation, on the route where it's least, against the coercive fields along c of (111) HfO2 films with Ce, Y or Zr: 7.7 times as large on 5 values (mark 50%). This missed our marks. Films switch by nuclei and moving walls."], "members": [{"member": "n = 0 (Hf32O64)", "r²SCAN+rVV10": 85.6, "r²SCAN": 84.6, "PBEsol": 79.8, "LDA": 78.9, "HSE06": 80.2, "RPA@r²SCAN": 83.9}, {"member": "n = 1 (Hf29Nb2MgO64)", "note": "Its own record lists a doubt. In r²SCAN the band by the tetragonal structure settled on another way than in r²SCAN+rVV10, so its top (70.5 meV per formula unit) isn't counted as this route's barrier.", "r²SCAN+rVV10": 71.1, "PBEsol": 67.0, "LDA": 67.6, "HSE06": 61.8}, {"member": "n = 2 (Hf26Nb4Mg2O64)", "r²SCAN+rVV10": 62.6, "r²SCAN": 57.3, "PBEsol": 60.0, "LDA": 63.5, "HSE06": 53.0}], "agreement": {"margin": 2.0, "all methods": {"on_each_member's_sign": {"agree": 3, "disagree": 0}, "on_each_pair's_order": {"agree": 3, "disagree": 0}}, "PBEsol against r²SCAN+rVV10": {"on_each_member's_sign": {"agree": 3, "disagree": 0}, "on_each_pair's_order": {"agree": 3, "disagree": 0}, "mean_difference": -4.17, "mean_absolute_difference_as_percent_of_the_mean_size": 5.7, "mean_absolute_difference_in_changes_between_members_as_percent_of_their_mean_size": 13.9}, "LDA against r²SCAN+rVV10": {"on_each_member's_sign": {"agree": 3, "disagree": 0}, "on_each_pair's_order": {"agree": 3, "disagree": 0}, "mean_difference": -3.1, "mean_absolute_difference_as_percent_of_the_mean_size": 5.1, "mean_absolute_difference_in_changes_between_members_as_percent_of_their_mean_size": 33.0}, "HSE06 against r²SCAN+rVV10": {"on_each_member's_sign": {"agree": 3, "disagree": 0}, "on_each_pair's_order": {"agree": 3, "disagree": 0}, "mean_difference": -8.1, "mean_absolute_difference_as_percent_of_the_mean_size": 11.1, "mean_absolute_difference_in_changes_between_members_as_percent_of_their_mean_size": 18.3}, "r²SCAN against r²SCAN+rVV10": {"on_each_member's_sign": {"agree": 2, "disagree": 0}, "on_each_pair's_order": {"agree": 1, "disagree": 0}, "mean_difference": -3.15, "mean_absolute_difference_as_percent_of_the_mean_size": 4.3, "mean_absolute_difference_in_changes_between_members_as_percent_of_their_mean_size": 18.7}}}, {"quantity": "the barrier to uniform reversal across the cation planes, in meV per formula unit", "methods_and_checks": ["DFT, from structures that the learned potential PET-MAD proposed. Each semilocal functional has its own relaxations, and any other method is a single point on those of r²SCAN+rVV10. A barrier is its top over the starting state, so it leaves out the larger climb from any lower structure on the way. Barriers have no measured values. The nearest checks against measurements follow, for r²SCAN+rVV10. The steepest slope of a uniform reversal's energy against its polarisation, on the route where it's least, against the coercive fields along c of (111) HfO2 films with Ce, Y or Zr: 7.7 times as large on 5 values (mark 50%). This missed our marks. Films switch by nuclei and moving walls."], "members": [{"member": "n = 0 (Hf32O64)", "r²SCAN+rVV10": 167.7, "r²SCAN": 182.0, "PBEsol": 170.5, "LDA": 166.2, "HSE06": 200.1, "RPA@r²SCAN": 180.2}, {"member": "n = 1 (Hf29Nb2MgO64)", "r²SCAN+rVV10": 158.4, "r²SCAN": 171.5, "PBEsol": 160.3, "LDA": 157.1, "HSE06": 187.8}, {"member": "n = 2 (Hf26Nb4Mg2O64)", "r²SCAN+rVV10": 158.7, "r²SCAN": 171.2, "PBEsol": 160.1, "LDA": 157.4, "HSE06": 186.2}], "agreement": {"margin": 2.0, "all methods": {"on_each_member's_sign": {"agree": 3, "disagree": 0}, "on_each_pair's_order": {"agree": 2, "disagree": 0, "too_close_to_tell": 1}}, "r²SCAN against r²SCAN+rVV10": {"on_each_member's_sign": {"agree": 3, "disagree": 0}, "on_each_pair's_order": {"agree": 2, "disagree": 0, "too_close_to_tell": 1}, "mean_difference": 13.3, "mean_absolute_difference_as_percent_of_the_mean_size": 8.2, "mean_absolute_difference_in_changes_between_members_as_percent_of_their_mean_size": 19.4}, "PBEsol against r²SCAN+rVV10": {"on_each_member's_sign": {"agree": 3, "disagree": 0}, "on_each_pair's_order": {"agree": 2, "disagree": 0, "too_close_to_tell": 1}, "mean_difference": 2.03, "mean_absolute_difference_as_percent_of_the_mean_size": 1.3, "mean_absolute_difference_in_changes_between_members_as_percent_of_their_mean_size": 15.1}, "LDA against r²SCAN+rVV10": {"on_each_member's_sign": {"agree": 3, "disagree": 0}, "on_each_pair's_order": {"agree": 2, "disagree": 0, "too_close_to_tell": 1}, "mean_difference": -1.37, "mean_absolute_difference_as_percent_of_the_mean_size": 0.8, "mean_absolute_difference_in_changes_between_members_as_percent_of_their_mean_size": 2.2}, "HSE06 against r²SCAN+rVV10": {"on_each_member's_sign": {"agree": 3, "disagree": 0}, "on_each_pair's_order": {"agree": 2, "disagree": 0, "too_close_to_tell": 1}, "mean_difference": 29.8, "mean_absolute_difference_as_percent_of_the_mean_size": 18.4, "mean_absolute_difference_in_changes_between_members_as_percent_of_their_mean_size": 52.7}}}, {"quantity": "the barrier on the lowest free path found, in meV per formula unit", "methods_and_checks": ["DFT, from structures that the learned potential PET-MAD proposed. Each semilocal functional has its own relaxations, and any other method is a single point on those of r²SCAN+rVV10. A barrier is its top over the starting state, so it leaves out the larger climb from any lower structure on the way. On a free path the rows of atoms needn't reverse in step, so its barrier depends on the cell's size. The main method is r²SCAN+rVV10. The other methods have only the saddle that is highest in the main one. Barriers have no measured values. The nearest checks against measurements follow, for r²SCAN+rVV10. The steepest slope of a uniform reversal's energy against its polarisation, on the route where it's least, against the coercive fields along c of (111) HfO2 films with Ce, Y or Zr: 7.7 times as large on 5 values (mark 50%). This missed our marks. Films switch by nuclei and moving walls."], "members": [{"member": "n = 0 (Hf32O64)", "r²SCAN+rVV10": 60.9, "r²SCAN": 65.4, "PBEsol": 60.0, "LDA": 59.7}, {"member": "n = 1 (Hf29Nb2MgO64)", "r²SCAN+rVV10": 55.0, "PBEsol": 54.1, "LDA": 54.0}, {"member": "n = 2 (Hf26Nb4Mg2O64)", "r²SCAN+rVV10": 56.3, "PBEsol": 53.3, "LDA": 51.4}]}, {"quantity": "the polarisation that reverses by the tetragonal structure, in μC/cm²", "methods_and_checks": ["DFT, from structures that the learned potential PET-MAD proposed. Each semilocal functional has its own relaxations, and any other method is a single point on those of r²SCAN+rVV10. The nearest checks against measurements follow, for r²SCAN+rVV10. The polarisation by the tetragonal route, against spontaneous ones inferred from Y-doped HfO2 films: 12% off on 3 values (mark 20%). This met our marks. That polarisation, against √3 times the remanent one of (111) HfO2 films with Ce, Y or Zr: 2.1 times as large on 5 values (mark 20%); the changes are 46% off; 2 of 2 go the right way. This missed our marks. A remanent value counts only the part of a film that is polar and switches."], "members": [{"member": "n = 0 (Hf32O64)", "r²SCAN+rVV10": 53.9, "r²SCAN": 52.2, "PBEsol": 54.4, "LDA": 56.9}, {"member": "n = 1 (Hf29Nb2MgO64)", "r²SCAN+rVV10": 54.0, "r²SCAN": 51.9, "PBEsol": 54.4, "LDA": 57.0}, {"member": "n = 2 (Hf26Nb4Mg2O64)", "r²SCAN+rVV10": 53.3, "r²SCAN": 50.6, "PBEsol": 53.7, "LDA": 56.5}], "agreement": {"margin": 0.3, "all methods": {"on_each_member's_sign": {"agree": 3, "disagree": 0}, "on_each_pair's_order": {"agree": 2, "disagree": 0, "too_close_to_tell": 1}}, "r²SCAN against r²SCAN+rVV10": {"on_each_member's_sign": {"agree": 3, "disagree": 0}, "on_each_pair's_order": {"agree": 2, "disagree": 0, "too_close_to_tell": 1}, "mean_difference": -2.17, "mean_absolute_difference_as_percent_of_the_mean_size": 4.0, "mean_absolute_difference_in_changes_between_members_as_percent_of_their_mean_size": 142.9}, "PBEsol against r²SCAN+rVV10": {"on_each_member's_sign": {"agree": 3, "disagree": 0}, "on_each_pair's_order": {"agree": 2, "disagree": 0, "too_close_to_tell": 1}, "mean_difference": 0.433, "mean_absolute_difference_as_percent_of_the_mean_size": 0.8, "mean_absolute_difference_in_changes_between_members_as_percent_of_their_mean_size": 14.3}, "LDA against r²SCAN+rVV10": {"on_each_member's_sign": {"agree": 3, "disagree": 0}, "on_each_pair's_order": {"agree": 2, "disagree": 0, "too_close_to_tell": 1}, "mean_difference": 3.07, "mean_absolute_difference_as_percent_of_the_mean_size": 5.7, "mean_absolute_difference_in_changes_between_members_as_percent_of_their_mean_size": 28.6}}}, {"quantity": "the polarisation that reverses across the cation planes, in μC/cm²", "methods_and_checks": ["DFT, from structures that the learned potential PET-MAD proposed. Each semilocal functional has its own relaxations, and any other method is a single point on those of r²SCAN+rVV10. The nearest checks against measurements follow, for r²SCAN+rVV10. The polarisation by the tetragonal route, against spontaneous ones inferred from Y-doped HfO2 films: 12% off on 3 values (mark 20%). This met our marks. That polarisation, against √3 times the remanent one of (111) HfO2 films with Ce, Y or Zr: 2.1 times as large on 5 values (mark 20%); the changes are 46% off; 2 of 2 go the right way. This missed our marks. A remanent value counts only the part of a film that is polar and switches."], "members": [{"member": "n = 0 (Hf32O64)", "r²SCAN+rVV10": 68.2, "r²SCAN": 69.3, "PBEsol": 67.7, "LDA": 67.4}, {"member": "n = 1 (Hf29Nb2MgO64)", "r²SCAN+rVV10": 68.4, "r²SCAN": 70.0, "PBEsol": 68.2, "LDA": 67.8}, {"member": "n = 2 (Hf26Nb4Mg2O64)", "r²SCAN+rVV10": 69.5, "r²SCAN": 71.5, "PBEsol": 69.3, "LDA": 68.7}], "agreement": {"margin": 0.3, "all methods": {"on_each_member's_sign": {"agree": 3, "disagree": 0}, "on_each_pair's_order": {"agree": 2, "disagree": 0, "too_close_to_tell": 1}}, "r²SCAN against r²SCAN+rVV10": {"on_each_member's_sign": {"agree": 3, "disagree": 0}, "on_each_pair's_order": {"agree": 2, "disagree": 0, "too_close_to_tell": 1}, "mean_difference": 1.57, "mean_absolute_difference_as_percent_of_the_mean_size": 2.3, "mean_absolute_difference_in_changes_between_members_as_percent_of_their_mean_size": 69.2}, "PBEsol against r²SCAN+rVV10": {"on_each_member's_sign": {"agree": 3, "disagree": 0}, "on_each_pair's_order": {"agree": 2, "disagree": 0, "too_close_to_tell": 1}, "mean_difference": -0.3, "mean_absolute_difference_as_percent_of_the_mean_size": 0.4, "mean_absolute_difference_in_changes_between_members_as_percent_of_their_mean_size": 23.1}, "LDA against r²SCAN+rVV10": {"on_each_member's_sign": {"agree": 3, "disagree": 0}, "on_each_pair's_order": {"agree": 2, "disagree": 0, "too_close_to_tell": 1}, "mean_difference": -0.733, "mean_absolute_difference_as_percent_of_the_mean_size": 1.1, "mean_absolute_difference_in_changes_between_members_as_percent_of_their_mean_size": 15.4}}}]}